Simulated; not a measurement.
{"formula": "LaMgAg4Zn2", "space_group": "R-3m", "property": "optical response and colour of a metal", "method": {"name": "r²SCAN", "program": "dft", "known_error": "In our tests on 21 metals, its reflectance near 633 nm missed the measured one by 4 percentage points in the median, but by 19 to 28 in copper, TiN and AuAl₂, and in an earlier test by 38 in VN."}, "notes": ["The spectrum is that of independent particles, without local fields or spin–orbit coupling. The free electrons' damping isn't calculated, but taken as 0.1 eV. The transitions between bands are smeared by 0.1 eV, and their lifetimes, which would smooth peaks and dips, are left out.", "A reflectance is a flat surface's at normal incidence, and the colour is that of its mirror reflection in daylight. They and ε are means over polarisations. The film is free-standing and has that mean ε, and the sunlight is AM1.5G. The sphere is far smaller than the wavelength, and a value for a range is a mean over photon energy.", "r²SCAN puts the filled d bands of Ag too high, so any transitions from them begin too low, in a true metal by some tenths of an eV. r²SCAN misplaces the f levels of La, so the transitions from or to them are unreliable.", "The lowest plasmon is taken as the first energy at which ε₁ rises through zero with an ε₂ under 2, or under 5 if that zero is sharp. The strongest peak of energy loss can lie far higher. Over 8 eV ε₁ often grazes zero, so the plasmon can be many eV wide, and another zero could have counted. Its energy hasn't been tested against measurement."], "values": {"unscreened_plasma_energy_of_free_electrons_eV": 5.39, "least_unscreened_plasma_energy_over_polarisations_eV": 4.02, "polarisation_of_plasmon_and_onset": "across c", "lowest_plasmon_eV": 9.06, "interband_onset_eV": null, "reflectance_percent": {"450 nm": 56, "550 nm": 70, "633 nm": 74, "650 nm": 75}, "permittivity_at_633_nm": {"ε1": -14, "ε2": 12}, "interband_ε2": {"0.5 eV": 111, "0.75 eV": 69, "1 eV": 43, "1.25 eV": 26, "1.5 eV": 17, "2 eV": 11, "3 eV": 7.3, "5 eV": 4.9}, "plasmonic_quality_−ε1/ε2_at_633_nm": 1.2, "colour_CIELAB": {"L*": 87, "a*": 0, "b*": 12, "C*": 12}, "sunlight_absorbed_by_an_opaque_piece_percent": 26, "daylight_through_a_10_nm_film_percent": 37, "width_of_hyperbolic_range_eV": 0.0, "absorption_of_a_small_sphere_in_water_um2_per_um3": {"400 to 700 nm": 27, "700 to 1350 nm": 3.0}, "mean_interband_ε2_from_800_to_2500_nm": 48}, "structure": {"cell": {"a": 4.509, "c": 27.033}, "sites": [["La", "3a", 0, 0, 0], ["Mg", "3b", 0, 0, 0.5], ["Ag", "6c", 0, 0, 0.1282], ["Ag", "6c", 0, 0, 0.4017], ["Zn", "6c", 0, 0, 0.2395]], "relaxed_in": "r²SCAN", "starting_structure": "a calculated one from the Alexandria database"}, "ground_state": {"method": "r²SCAN", "program": "dft", "energy_above_hull_meV_per_atom": 99, "magnetic_order": "none"}, "notes_on_the_results": {"notes": ["The free electrons' plasma energy is 5.39 eV (6.0 across c and 4.0 along c). The plasmon is given for light polarised across c, where the crystal conducts best. With the transitions between bands, the lowest plasmon lies at 9.06 eV, where that polarisation's ε₁ rises through zero and ε₂, with the free electrons' part, is 1.7. By axis, the lowest plasmons are: none under 8 eV across c and 7.50 eV (a zero at 0.40 eV is too damped) along c.", "Up to 8 eV, the mean ε₂ of the transitions between bands has a local peak of 5.2 at 5.2 eV. For light polarised across c, the ε₂ of the transitions between bands is already over 1 at 0.3 eV, the lowest energy that is looked at, so no onset is given. A clear window, in which it stays under 1 just above the plasmon, is looked for only where the plasmon lies under 5 eV.", "At 633 nm, depending on the polarisation, it reflects 75% across c and 73% along c, a contrast of 2 points.", "Between 0.5 and 5 eV, a small sphere of it in water absorbs with its most prominent peak at 4.32 eV, where its cross-section for each volume is 110 μm² per μm³ and ε is −2.6 + 3.9i for the polarisation that absorbs most. The sphere's plasmon needs ε₁ near −3.5 and a small ε₂.", "From 0.41 eV to 0.59 eV, ε₁ is negative for one polarisation and positive for another, and that is the widest of several such stretches. But to count as hyperbolic it has to be larger in size than ε₂ in both, and no such range is 0.05 eV wide. Within that stretch it comes nearest at 0.48 eV, where ε is −143 + 146i across c and 13 + 120i along c."]}, "run_times": {"this_property": ["r²SCAN single point with independent-particle optics (8 atoms, 400 k-points, 121 bands, k·p interpolation between the k-points): 2.0 min on 4 vCPUs (Intel Xeon)."]}}